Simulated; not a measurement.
{"defect": "Hf in place of Ga", "place": "6.2 Å into the amorphous InGa₃Zn₂O₈ from interface 1, amorphous InGa₃Zn₂O₈ under amorphous HfO₂", "stack": "amorphous HfO₂ on amorphous InGa₃Zn₂O₈", "series": ["Hf on the Ga site of amorphous InGa₃Zn₂O₈ in a stack of amorphous HfO₂ on amorphous InGa₃Zn₂O₈, by its depth at interface 1, amorphous InGa₃Zn₂O₈ under amorphous HfO₂"], "model": "The clean cell has 260 atoms and is 11.0 × 11.0 Å in the plane. It repeats 14 Å of amorphous InGa₃Zn₂O₈ and 12 Å of amorphous HfO₂, with no vacuum. The periodic stack has 14 Å of amorphous InGa₃Zn₂O₈ and 12 Å of amorphous HfO₂, with two abrupt interfaces and no hydrogen. Both glasses were melted and quenched together, with walls to keep their cations from mixing, on the learned potential NEP89, and then annealed on the learned potential PET-MAD, while a restraint kept the layers from polarising along the normal. This one was chosen from 8 that r²SCAN relaxed, by their energies, gaps, built-in fields and odd coordinations. It was quenched as InGaZnO₄, and Ga then replaced half of the In, evenly in depth and on the sites with fewer neighbours. r²SCAN aged it by keeping whichever of 601 local disturbances lowered it, and relaxed its atoms and its period at a fixed area. The glass rearranged on that replacement, with atoms moving by up to 2.3 Å, so a site may have other neighbours than in the InGaZnO₄ stack. It is one model of many possible local structures.", "method": "Plane-wave PAW DFT in our DFT code, with waves that fade out about a cutoff of 510 eV and end at 561, the one k-point (¼, ¼, ¼) and 0.01 eV of Gaussian smearing. The meta-GGA r²SCAN and the screened hybrid HSE06 each relaxed all the atoms, at a fixed lattice. The learned potential PET-MAD, which knows no charge, relaxed 80 starts near this site and proposed 17 forms. Rough neutral single points, and then the relaxed states' orbitals, suggested which charges could be stable with the Fermi level between about 0.0 and 3.1 eV on HSE06's scale below. No charge past ±4 was tried, nor past ±2 in a cell that differs from the clean one only by an O atom or an added H. r²SCAN relaxed the likeliest forms, and some that were built by rule, with the charge +1 or 0. In each charge that it held, it also relaxed any new form among the lowest two that another learned potential found from those forms and 32 or more distortions. That search had two rounds, whose starts and forms are counted together, repeats included. The second had more and other distortions, and handed up to twice as many forms to r²SCAN. HSE06 relaxed the lowest of them and further starts, with the charge +1 or 0. Each charge's lowest state was then solved again, in every functional, with a free spin and a search for lower electronic states. A charge counts only if it stays at the defect. Its periodic images are removed by this study's own solution of Komsa and Pasquarello's model, with a Gaussian charge and a fitted dipole between layers of calculated permittivity, lined up at the far atoms. As a check, HSE06 relaxed each state again in a cell of twice the area, without that search. A layer's band edges are calculated apart, in the same functional on a k-mesh, and lined up by the potential at its inner atoms. They are the bulk material's, and lack a thin layer's confinement, though a monolayer's are those of the lone sheet. A crystal's have r²SCAN's shift from spin–orbit coupling, which nothing else has, and a glass's lie in the tails of its bands. No energy has vibrations or temperature.", "known_errors": "Against 10 measured levels of dangling bonds at Si and SiC under SiO₂, HSE06 was 0.58 eV off on average (28% of the gap). That failed our check, as it did no better between like cases than predicting no change. On Si its +1/0 levels were on average 0.31 eV too low (28%), and its 0/−1 levels 0.13 eV too high (12%). On SiC those of a C adatom over a second-layer C, which may not be the measured centre, were 2.01 eV too high (62%). Against 46 measured levels of main-group defects in bulk crystals, placed in the middle of such stacks' channels, HSE06 gave a value for 43, and was 0.13 eV off on average (7% of the gap). That missed our marks, but beat predicting no change between like cases. Against 24 measured levels of transition metals placed likewise, HSE06 was 0.18 eV off on average (13% of the gap). That passed our check. Against 9 measured levels in insulators, which are less surely assigned, HSE06 gave a value for 7, and was 0.54 eV off on average (8% of the insulator's calculated gap), mostly too low. That missed our marks, but beat predicting no change between like cases. Against 36 measured valence offsets at insulators, HSE06 was 0.73 eV off on average (36% of their size), mostly too low. That missed our marks, but beat predicting no change between like cases. HSE06's isotropic hyperfine couplings were a median of 22% from 9 measured ones. That missed our marks, but beat predicting no change between like cases. A 4×4 k-mesh moved r²SCAN's formation energies of seven defects by up to 0.03 eV (about 1%) in a stack on Si that is 12 Å wide, and a Si vacancy's by 0.18 eV (about 5%) in one of 11 Å. The search for forms had one round unless the method says two, and it can miss a lower one, above all in a glass. After one round, a harder search put some charge over 0.1 eV lower in r²SCAN in 18 of 70 random defects, by 0.55 eV on average (19% of those formation energies) and up to 1.3. After two, a third round did so in 8 of 50 others, by 0.47 eV on average (23% of those formation energies) and up to 1.0. A state with fewer than two unpaired electrons had our DFT code's light search for lower electronic states, and its standard one lowered none of 180 such states. In 139 defects, VASP's r²SCAN levels on the same structures differed by 0.02 eV on average (0.8% of the first layer's HSE06 gap).", "notes": ["None of the other charges that were tried gave HSE06 a deep level in that range. This cell can't show a shallow level.", "In HSE06 the valence band of amorphous HfO₂ reaches into the gap of amorphous InGa₃Zn₂O₈, to 0.37 eV, so a level or a Fermi level under that lies in that band."], "conventions": "Edges, levels and orbitals count from each functional's own valence edge of amorphous InGa₃Zn₂O₈, where that layer comes nearest to the defect. A formation energy has the Fermi level there, and exchanges atoms with hcp Hf and α-Ga. A solid element has its r²SCAN structure, a dense k-mesh, and no spin unless it's Cr, Mn, Fe, Co or Ni. A hybrid's energy for a metal is a doubtful zero, as the program often warned there of an unstable state, and its search lowered Co and Ni by 0.1 to 0.3 eV an atom. Atoms keep their numbers in the clean stack. The near atoms' places count from the defect's centre, with z across the layers. Each is at its periodic image nearest that, so a bond may cross the cell's edge. An IAO charge is an atom's charge in our DFT code's intrinsic atomic orbitals.", "the_site_in_the_clean_stack_in_HSE06": {"atoms": [{"atom": "Ga8", "bonds_angstrom": ["O 1.839", "O 1.880", "O 1.943", "O 2.067", "O 2.098"], "iao_charge": 1.08}]}, "band_edges_eV": {"HSE06": {"amorphous InGa₃Zn₂O₈": {"valence": 0.0, "conduction": 2.86}, "amorphous HfO₂": {"valence": 0.37, "conduction": 5.93}}, "HISS": {"amorphous InGa₃Zn₂O₈": {"valence": 0.0, "conduction": 3.81}, "amorphous HfO₂": {"valence": 0.41, "conduction": 6.76}}, "TASK": {"amorphous InGa₃Zn₂O₈": {"valence": 0.0, "conduction": 2.71}, "amorphous HfO₂": {"valence": 0.24, "conduction": 5.56}}, "r²SCAN": {"amorphous InGa₃Zn₂O₈": {"valence": 0.0, "conduction": 1.71}, "amorphous HfO₂": {"valence": 0.26, "conduction": 4.71}}}, "lowest held charges as the Fermi level rises through the gap of amorphous InGa₃Zn₂O₈": {"HSE06": ["+1"], "HISS": ["+1"], "TASK": ["+1"], "r²SCAN": ["+1"]}, "charge_states": [{"charge": "+1", "formation_energy_eV": {"HSE06": -7.11, "HISS": -7.99, "r²SCAN": -6.27}, "in_HSE06": {"net_spin_moment_mu_B": 0, "atoms": [{"atom": "Hf261", "bonds_angstrom": {"O253": 1.976, "O119": 2.065, "O235": 2.105, "O206": 2.121, "O211": 2.123, "O112": 2.163}, "iao_charge": 1.61}, {"atom": "Ga13", "bonds_angstrom": {"O102": 1.881, "O110": 1.889, "O107": 1.914, "O222": 1.956, "O231": 2.036}, "iao_charge": 1.03, "iao_charge_in_the_clean_stack": 1.02}, {"atom": "O206", "bonds_angstrom": {"Ga18": 1.821, "In24": 2.094, "Hf261": 2.121}, "bond_angles_degrees": [97.0, 100.0, 139.4], "iao_charge": -0.8, "iao_charge_in_the_clean_stack": -0.82}], "new_bonds_angstrom": {"O112–Hf261": 2.16, "O119–Hf261": 2.07, "O206–Hf261": 2.12, "O211–Hf261": 2.12, "O235–Hf261": 2.1, "O253–Hf261": 1.98}, "broken_bonds_angstrom": {"Ga13–O206": 3.19}, "largest_move_of_a_host_atom_angstrom": {"within 5 Å": 1.18, "beyond": 0.29}, "included_correction_for_periodic_images_eV": 0.04, "near_atoms_angstrom": {"Hf261": [0.0, 0.0, 0.0], "O253": [0.78, 1.55, -0.94], "O119": [-1.4, -1.52, 0.09], "O235": [1.42, -1.55, -0.05], "O206": [-0.45, -0.42, -2.03], "O211": [-1.69, 1.1, 0.67], "O112": [1.15, 0.27, 1.81], "Ga18": [-1.9, -1.48, -1.72], "Zn42": [2.85, -0.77, 0.92], "In24": [0.01, 1.43, -2.9], "Ga12": [0.47, -0.79, 3.26], "Zn47": [-3.46, 0.55, -0.04], "Ga29": [-1.65, 2.8, 1.43], "Zn56": [2.08, 2.86, -0.68], "Ga4": [1.39, -3.29, -0.6], "O68": [-3.21, -0.22, -1.79], "In34": [-1.42, -3.12, 1.37], "O222": [1.42, -0.8, -3.93], "O231": [-0.17, 1.06, -4.96], "Ga13": [-0.1, -0.97, -5.15], "O102": [-0.13, -2.83, -4.88], "O110": [-1.91, -0.79, -5.65], "O107": [1.19, -0.72, -6.55]}}, "change of HSE06's formation energy in a cell of twice the area, eV": 0.02, "higher_forms_without_the_electronic_search": {"HSE06": [{"eV_higher": 0.19, "net_spin_moment_mu_B": 0, "new_bonds_angstrom": {"O112–Hf261": 2.13, "O119–Hf261": 2.02, "O211–Hf261": 2.07, "O227–Hf261": 2.17, "O235–Hf261": 2.2, "O253–Hf261": 2.0}, "broken_bonds_angstrom": {"Ga21–O227": 3.04, "In26–O211": 2.99}}], "r²SCAN": [{"eV_higher": 0.2, "net_spin_moment_mu_B": 0, "new_bonds_angstrom": {"O112–Hf261": 2.13, "O119–Hf261": 2.02, "O211–Hf261": 2.07, "O227–Hf261": 2.17, "O235–Hf261": 2.2, "O253–Hf261": 2.0}, "broken_bonds_angstrom": {"Ga21–O227": 3.01, "In26–O211": 3.03}}, {"eV_higher": 0.25, "net_spin_moment_mu_B": 0, "new_bonds_angstrom": {"Ga3–O78": 2.08, "Zn42–O101": 2.06, "O112–Hf261": 1.96, "O119–Hf261": 2.03, "O211–Hf261": 2.26, "O235–Hf261": 2.07, "O253–Hf261": 1.94}, "broken_bonds_angstrom": {"Ga3–O101": 2.84, "Zn42–O112": 3.77}}, {"eV_higher": 0.28, "net_spin_moment_mu_B": 0, "new_bonds_angstrom": {"O112–Hf261": 1.99, "O119–Hf261": 2.02, "O211–Hf261": 2.1, "O235–Hf261": 2.12, "O253–Hf261": 1.94}, "broken_bonds_angstrom": {"Zn42–O112": 2.73}}]}}], "to_add_to_HSE06's_formation_energies_eV": {"with Hf from amorphous HfO₂ that is in equilibrium with the element O": 10.39}, "charges_tried_and_not_held": {"HSE06": {"0": "an electron lay in the stack's own empty states, wholly or in part"}, "r²SCAN": {"0": "an electron lay in the stack's own empty states, wholly or in part"}}, "agreement_of_the_functionals": {"formation_energies_of_one_sign": "1 of 1"}, "run_times": ["r²SCAN relaxation in our DFT code, 12 runs (260 atoms): 145 to 1,129 s each on 16 vCPUs (AMD EPYC, Intel Xeon, Intel Xeon 6975P-C).", "search of the defect's forms with the learned potential PET-MAD, 2 runs (260 atoms): 297 to 504 s each on 16 vCPUs (Intel Xeon).", "r²SCAN single point with a search for lower states in our DFT code, 2 runs (260 atoms): 201 to 389 s each on 32 vCPUs (AMD EPYC, Intel Xeon).", "r²SCAN rough single points on the proposed forms in our DFT code, 5 runs (260 atoms): 85 to 408 s each on 16 vCPUs (AMD EPYC, Intel Xeon).", "relaxations with a learned potential, and not DFT, 2 runs (260 atoms): 10 to 12 s each on one shared H100.", "HSE06 relaxation in our DFT code, 4 runs (260 atoms): 330 to 1,460 s each on 32 vCPUs (AMD EPYC, Intel Xeon).", "HSE06 single point with a search for lower states in our DFT code (260 atoms): 1,134 s on 32 vCPUs (AMD EPYC).", "HSE06 single point with a search for lower states in our DFT code (260 atoms): 63 s on one H100.", "HISS single point with a search for lower states in our DFT code (260 atoms): 79 s on one H100.", "HISS single point with a search for lower states in our DFT code (260 atoms): 1,857 s on 32 vCPUs (Intel Xeon).", "TASK single point with a search for lower states in our DFT code (260 atoms): 19 s on one H100.", "TASK single point with a search for lower states in our DFT code (260 atoms): 219 s on 32 vCPUs (AMD EPYC).", "r²SCAN relaxation in our DFT code (260 atoms): 24 s on one H100.", "HSE06 relaxation in our DFT code (520 atoms): 54 s on one H200.", "HSE06 relaxation in our DFT code (520 atoms): 93 s on one H100."]}